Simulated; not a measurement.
{"formula": "CaTi2O4", "space_group": "Pnma", "property": "relaxed structure and formation energy", "method": {"name": "r²SCAN+U (U = 1.4 eV on Ti)", "program": "dft", "known_error": "On oxides and halides with a U in our tests, it missed measured formation enthalpies by 0.03 eV per atom and volumes by 1% on average. Its competing phases and elements may have used any of our builds. Put on one zero, their energies agreed within 0.13 meV per atom in nine of ten, but about one magnetic run in fifty ended in another state."}, "notes": ["A learned potential took the relaxation's first steps, and DFT finished it. No distortion of lower symmetry was looked for, except any that an order of spins or orbitals brings, so the crystal may be unstable against one.", "The hull is built from a list of measured and predicted phases of these elements, in the same method. Most of those were relaxed by a learned potential and then loosely by DFT, which in a few left the potential's cell as it was.", "The energies of the metals with a U, and of O₂, F₂ and Cl₂, each have a shift that is fitted to measured formation enthalpies.", "A label such as Ti1 counts that element's sites, in the structure's order.", "The formation energy is relative to fcc Ca, Ti's fitted energy and O₂'s fitted energy.", "The relaxed crystal is itself among the listed phases, one from the Materials Project.", "Its gap is called direct or indirect in the zone of the magnetic cell, which is twice as large as the crystal's primitive cell and folds its bands.", "In our tests on six oxides and oxyhalides of Ti or V with one d electron, the gap in r²SCAN with a U was 0.1 to 0.7 eV too narrow in three, but about 0.8 too wide in the three whose measured gaps are only 0.1 to 0.2 eV.", "r²SCAN+U can choose the wrong magnetic order, or give one to a crystal that really has none.", "A U can give moments to a compound with one d electron that really has none, as it does the metal SrVO₃, and VO₂, whose ions really pair."], "caution": "Some of these results are doubtful; see the notes after them.", "structure": {"cell": {"a": 9.303, "b": 3.085, "c": 10.815}, "sites": [["Ca", "4c", 0.2444, 0.25, 0.1518], ["Ti", "4c", 0.0684, 0.25, 0.3883], ["Ti", "4c", 0.0812, 0.25, 0.8942], ["O", "4c", 0.0855, 0.25, 0.5693], ["O", "4c", 0.2854, 0.25, 0.8329], ["O", "4c", 0.385, 0.25, 0.5279], ["O", "4c", 0.4807, 0.25, 0.278]], "relaxed_in": "r²SCAN+U (U = 1.4 eV on Ti)", "before_relaxation": {"source": "a calculated one from the Alexandria database", "space_group": "Pnma", "cell": {"a": 9.418, "b": 2.996, "c": 10.938}, "sites": [["Ca", "4c", 0.241, 0.25, 0.1593], ["Ti", "4c", 0.0621, 0.25, 0.391], ["Ti", "4c", 0.0827, 0.25, 0.8984], ["O", "4c", 0.0886, 0.25, 0.5748], ["O", "4c", 0.2915, 0.25, 0.8383], ["O", "4c", 0.3809, 0.25, 0.5278], ["O", "4c", 0.478, 0.25, 0.2823]]}}, "values": {"formation_energy_eV_per_atom": -3.266, "energy_above_hull_meV_per_atom": 15, "band_gap_eV": 1.27, "gap_is_direct": false, "least_direct_gap_eV": 1.43, "density_g_per_cm3": 4.28, "volume_Å3_per_atom": 11.08, "magnetic_order": "antiferromagnetic", "kind_of_order_is_decided_in_this_method": true, "net_moment_μB_per_formula_unit": 0.0, "dimensions_of_bonding": 3, "is_polar": false, "nearest_neighbours_Å": {"Ti–O": 1.96, "Ca–O": 2.37}, "neighbours": {"Ca": "8 O at 2.37 to 2.59 Å", "Ti1 and Ti2": "6 O at 1.96 to 2.15 Å [TiO₆ octahedron, angles 81 to 103°]", "O1, O2 and O3": "3 Ti at 1.96 to 2.15 Å and 2 Ca at 2.37 to 2.51 Å", "O4": "3 Ti (1 at 1.97 and 2 at 2.07 Å) and 2 Ca at 2.57 and 2.59 Å"}, "shortest_distances_of_other_pairs_Å": {"Ca–Ti": 3.04, "Ca–Ca": 3.08, "Ti–Ti": 3.08}, "lowest_mixture_of_other_formulas": [{"formula": "CaTiO3", "space_group": "Pnma", "share_of_atoms": 0.714, "formation_energy_eV_per_atom": -3.455, "structure_is_from": "the Materials Project"}, {"formula": "Ti2O3", "space_group": "Immm", "share_of_atoms": 0.238, "formation_energy_eV_per_atom": -3.146, "structure_is_from": "OQMD"}, {"formula": "Ti", "share_of_atoms": 0.048}], "energy_above_that_mixture_meV_per_atom": -50}, "measured": ["Measured on CaTi2O4 (Cmcm): volume 10.87 Å³/atom (diffraction)."], "notes_on_the_results": {"notes": ["Through its 8 O, Ca shares faces with 2 Ca and 2 Ti, edges with 5 Ti, and corners with 2 Ca and 8 Ti. Through its 6 O, Ti1 shares faces with 2 Ca, edges with 4 Ti, and corners with 6 Ca and 4 Ti (Ti–O–Ti 120 to 132°). Through its 6 O, Ti2 shares edges with 5 Ca and 4 Ti, and corners with 2 Ca and 4 Ti (Ti–O–Ti 120 to 132°).", "The crystal lies 15 meV per atom above another structure of this formula, a measured one (COD 1008153) in space group Cmcm. That structure has a formation energy of −3.281 eV per atom and 11.1 Å³ per atom, and is listed with 14 atoms in its primitive cell. On its own mesh of k-points, that structure's gap is 1.2 eV in r²SCAN+U (a full calculation may find another magnetic order, and a gap that differs by about 1 eV).", "The lowest calculated mixture of competing phases rests on the fitted energy of Ti, with which that metal's compounds are usually off by 0.1 eV for each of its atoms, and seldom by over 0.3. Alloys and other metal-rich compounds of Ti are left out in r²SCAN+U, and one of them might lower the mixture.", "Occupations of the d shells' natural orbitals, out of 1 for each spin, with U = 1.4 eV on Ti: Ti1, majority 0.96, 0.26, 0.18, 0.13, 0.11 and minority 0.23, 0.18, 0.12, 0.10, 0.08; Ti2, majority 0.96, 0.25, 0.20, 0.12, 0.11 and minority 0.23, 0.19, 0.11, 0.10, 0.08.", "The electrons with a U may settle in several states, and this is the lowest that a search found in this cell."]}, "run_times": {"relaxation_and_ground_state": ["The learned potential PET-MAD, first guess at the structure, which DFT may not use (28 atoms): 9 s on 4 vCPUs (AMD EPYC).", "r²SCAN+U single point, 14 runs (28 atoms): from 12 s (32 k-points, light settings) to 57 s (48 k-points, spin-polarised, light settings) on 4 vCPUs (AMD EPYC), summing to 10 min.", "r²SCAN+U single point, 47 runs (spin-polarised): from 8 s (56 atoms, 12 k-points, light settings) to 65 s (56 atoms, 60 k-points) on 16 vCPUs (AMD EPYC), summing to 18 min.", "r²SCAN+U search for the lowest filling of the orbitals, 2 runs (spin-polarised, light settings): 1.9 min (56 atoms, 4 k-points) and 8.9 min (28 atoms, 10 k-points) on 4 vCPUs (AMD EPYC).", "r²SCAN+U relaxation, 3 runs (spin-polarised): from 29 s (28 atoms, 56 k-points, 2 steps) to 75 s (28 atoms, 72 k-points, 8 steps) on 16 vCPUs (AMD EPYC), summing to 2.6 min.", "r²SCAN+U single point with band energies, 3 runs (56 atoms, 60 k-points, spin-polarised): from 51 s (bands at 15 k-points) to 2.2 min (bands at 70 k-points) on 16 vCPUs (AMD EPYC), summing to 4.3 min.", "Together these used 8.1 vCPU-hours."]}}